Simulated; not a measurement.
{"formula": "La2CuPdO6", "space_group": "P2_1/c", "property": "lattice thermal conductivity", "of": {"temperature_K": 300}, "method": {"name": "harmonic phonons by finite displacements in r²SCAN", "program": "Our DFT code for the forces and phonopy 4.13 for the interpolation, with our own scripts for the force constants and sums", "known_error": "In our tests of r²SCAN, 11 of 136 crystals with a measured structure had an imaginary mode, and in 7 crystals whose lowest mode was at 20i to 73i cm⁻¹, VASP's lay within 9 cm⁻¹ of it."}, "notes": ["The electrons are smeared by 0.15 eV, which weakens any anomaly that comes from the Fermi surface.", "The k-points can move a metal's low modes far: in our tests a denser mesh raised one by half in one metal, and made a large imaginary one real in another.", "The spectrum is that of this magnetic state, and weak moments that the real metal lacks could hide an instability.", "Wavevectors q are in the reciprocal axes of the conventional cell.", "The remaining notes are on the crystal's structure and ground state.", "Without a U, r²SCAN can turn an insulating oxide or halide with moments into a metal.", "r²SCAN can give a metal moments that are too large, or that the real one lacks, and can choose the wrong order."], "caution": "Some of these results are doubtful; see the notes after them.", "structure": {"cell": {"a": 5.588, "b": 5.64, "c": 9.597, "beta": 125.53}, "sites": [["La", "4e", 0.2585, 0.0439, 0.7497], ["Cu", "2a", 0, 0, 0], ["Pd", "2d", 0.5, 0, 0.5], ["O", "4e", 0.1659, 0.0172, 0.2475], ["O", "4e", 0.2549, 0.7118, 0.0431], ["O", "4e", 0.3316, 0.212, 0.0429]], "relaxed_in": "r²SCAN", "starting_structure": "a calculated one from the Alexandria database"}, "values": {"conductivity_W_per_m_K": null}, "ground_state": {"method": "r²SCAN", "program": "our DFT code", "energy_above_hull_meV_per_atom": 0, "magnetic_order": "ferromagnetic"}, "notes_on_the_results": {"notes": ["No conductivity was calculated, since the Boltzmann equation needs every phonon to be real.", "The imaginary modes weren't calculated again with more k-points, although too few can make one where the bands are steep.", "There are imaginary modes at 4 of the 8 wavevectors that were calculated. The lowest calculated mode is 75i cm⁻¹ at q = (0, 1/2, 0). It has 43% of its kinetic energy on O, 40% on Pd and 14% on La, and moves the atoms mostly along a. O moves furthest. So in r²SCAN the crystal would distort at 0 K, but that functional can invent such a mode in a magnetic metal. In our test it gave a stable ferromagnet (hcp Co) a mode of about 250i cm⁻¹ in two codes, where PBEsol has a real one at 266 cm⁻¹."]}, "run_times": {"this_property": ["Our DFT code, r²SCAN single point, 145 runs (spin-polarised): from 30 s (20 atoms, 192 k-points) to 3.6 min (40 atoms, 96 k-points) on 16 vCPUs, summing to 4.3 h.", "phonopy, phonon spectrum and thermal properties from given force constants (20 atoms): 2 s on 4 vCPUs (Intel Xeon).", "phonopy, phonon density of states from given force constants (20 atoms): 2 s on 4 vCPUs (AMD EPYC).", "Together these used 69 vCPU-hours."]}}